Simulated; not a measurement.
{"formula": "Y5Sn4", "space_group": "P6_3/mcm", "property": "relaxed structure and formation energy", "method": {"name": "r²SCAN", "program": "dft", "known_error": "On alloys and other crystals with few anions or none in our tests, it missed measured formation enthalpies by 0.05 eV per atom and volumes by 1.5% on average. Its competing phases and elements may have used any of our builds. Put on one zero, their energies agreed within 0.13 meV per atom in nine of ten, but about one magnetic run in fifty ended in another state."}, "notes": ["A learned potential took the relaxation's first steps, and DFT finished it. No distortion of lower symmetry was looked for, except any that an order of spins or orbitals brings, so the crystal may be unstable against one.", "The values with spin–orbit coupling rest on a further run, with no atom moved. All the others leave it out.", "The hull is built from a list of measured and predicted phases of these elements, in the same method. Most of those were relaxed by a learned potential and then loosely by DFT, which in a few left the potential's cell as it was.", "In our tests the cohesive energies of 22 transition metals missed by 0.4 eV per atom on average, and a compound carries its elements' errors in proportion.", "The states at the Fermi level are averaged over about 0.1 eV.", "A label such as Y1 counts that element's sites, in the structure's order.", "The formation energy is relative to hcp Y (ferromagnetic in r²SCAN, unlike the real metal; the moments lower that metal by about 40 meV per Y atom) and grey Sn.", "r²SCAN puts grey tin, the reference for Sn, about 0.1 eV per atom too far below white tin, the metal (against the real difference in Mehl et al., arXiv:2010.07168). So a metal's formation energy can be about 0.1 eV too high for each Sn atom, as our fit to measured intermetallics also finds, with a wide scatter. That changes its energy above the hull only where elemental Sn is a competing phase."], "values": {"formation_energy_eV_per_atom": -0.821, "energy_above_hull_meV_per_atom": 70, "cohesive_energy_eV_per_atom": 4.56, "band_gap_eV": 0.0, "states_at_fermi_level_per_eV_per_atom": 0.55, "unenhanced_sommerfeld_coefficient_mJ_per_K2_per_mol_of_atoms": 1.3, "density_g_per_cm3": 6.14, "volume_Å3_per_atom": 27.63, "magnetic_order": "none", "formation_energy_with_spin_orbit_eV_per_atom": -0.824, "band_gap_with_spin_orbit_eV": 0.0, "states_at_fermi_level_with_spin_orbit_per_eV_per_atom": 0.55, "dimensions_of_bonding": 3, "is_polar": false, "nearest_neighbours_Å": {"Y–Sn": 2.99, "Y–Y": 3.3}, "neighbours": {"Y1": "8 Y (2 at 3.30 and 6 at 3.83 Å) and 6 Sn at 3.32 Å", "Y2": "7 Sn at 2.99 to 3.49 Å and 4 Y at 3.83 Å", "Sn1": "6 Y at 2.99 Å and 2 Sn at 3.30 Å", "Sn2": "9 Y at 3.19 to 3.49 Å"}, "lowest_mixture_of_other_formulas": [{"formula": "Y4Sn3", "space_group": "I-43d", "share_of_atoms": 0.778, "formation_energy_eV_per_atom": -0.887, "structure_is_by_analogy": true}, {"formula": "YSn", "space_group": "Cmcm", "share_of_atoms": 0.222, "formation_energy_eV_per_atom": -0.853, "structure_is_by_analogy": true}], "energy_above_that_mixture_meV_per_atom": 58}, "structure": {"cell": {"a": 9.331, "c": 6.596}, "sites": [["Y", "4d", "1/3", "2/3", 0], ["Y", "6g", 0.2679, 0, 0.25], ["Sn", "2b", 0, 0, 0], ["Sn", "6g", 0.6103, 0, 0.25]], "relaxed_in": "r²SCAN", "before_relaxation": {"source": "a calculated one from the Open Quantum Materials Database", "space_group": "P6_3/mcm", "cell": {"a": 9.336, "c": 6.558}, "sites": [["Y", "4d", "1/3", "2/3", 0], ["Y", "6g", 0.2704, 0, 0.25], ["Sn", "2b", 0, 0, 0], ["Sn", "6g", 0.6126, 0, 0.25]]}}, "notes_on_the_results": {"notes": ["The crystal lies 70 meV per atom above another structure of this formula, one from the Materials Project in space group Pnma. That structure has a formation energy of −0.891 eV per atom and 28.4 Å³ per atom, and is listed with 36 atoms in its primitive cell. On its own mesh of k-points, that structure's gap is zero in r²SCAN. The Materials Project or the COD lists a sample in that space group.", "No lower state came from starting with parallel or opposed spins."]}, "run_times": {"relaxation_and_ground_state": ["The learned potential PET-MAD, first guess at the structure, which DFT may not use (18 atoms): 10 s on 4 vCPUs (AMD EPYC).", "r²SCAN single point, 2 runs (18 atoms): 24 s (96 k-points, light settings) and 1.7 min (36 k-points, spin-polarised) on 4 vCPUs (Intel Xeon).", "r²SCAN single point, 9 runs: from 7 s (18 atoms, 96 k-points, spin-polarised, light settings) to 2.0 min (36 atoms, 48 k-points, spin-polarised, light settings) on 16 vCPUs, summing to 4.9 min.", "r²SCAN relaxation (18 atoms, 96 k-points, 5 steps): 15 s on 16 vCPUs (Intel Xeon).", "r²SCAN single point with band energies (18 atoms, 150 k-points, bands at 68 k-points): 21 s on 16 vCPUs (Intel Xeon).", "r²SCAN single point with density of states (18 atoms, 80 k-points, 640-point k-mesh for the density of states): 19 s on 16 vCPUs (Intel Xeon).", "r²SCAN+SOC single point with density of states (18 atoms, 80 k-points, 640-point k-mesh for the density of states): 57 s on 16 vCPUs (Intel Xeon).", "Together these used 2.0 vCPU-hours."]}}